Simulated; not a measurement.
{"formula": "Tb3CuSnSe7", "space_group": "P6_3", "property": "band gap under pressure", "method": {"name": "r²SCAN, from cells of slightly less and more volume with the shape and atoms relaxed, at 0 K", "program": "our DFT code", "known_error": "In our tests of r²SCAN on nine mostly stiff crystals without moments, the gap's dE/d ln V was on average 1.0 eV from the measured one and its dE/dP 7 meV per GPa, though a soft crystal's error per GPa can be many times that; none of those tests used our PAW files with 4f in the core."}, "notes": ["With 4f held in the core, the band edges are those of the other electrons, and the real crystal may have a 4f level between them.", "The slopes leave out spin–orbit coupling, which can change them.", "The remaining notes are on the crystal's structure and ground state.", "Tb is calculated as trivalent, with its 4f electrons held in the core, so their moment and levels are left out. Its PAW file is pslibrary's, regenerated with an added f projector that was set by agreement with VASP.", "r²SCAN puts Cu's and Ag's filled d levels too high, so such a compound's gap is typically 0.6 to 1.1 eV too narrow, and can close.", "The ground state's values with spin–orbit coupling are our DFT code's without it, plus the changes that VASP finds in r²SCAN, since our DFT code can't add it with our PAW files that hold 4f electrons in the core."], "values": {"gap_slope_with_pressure_meV_per_GPa": 28.8, "gap_slope_with_log_volume_eV": -1.54, "least_direct_gap_slope_with_log_volume_eV": -1.56, "hydrostatic_bulk_modulus_GPa": 53.6}, "structure": {"cell": {"a": 10.215, "c": 6.502}, "sites": [["Tb", "6c", 0.1535, 0.3583, 0], ["Cu", "2a", 0, 0, 0.3976], ["Sn", "2b", "1/3", "2/3", 0.5716], ["Se", "2b", "1/3", "2/3", 0.1836], ["Se", "6c", 0.08, 0.559, 0.7509], ["Se", "6c", 0.1172, 0.2628, 0.4241]], "relaxed_in": "r²SCAN", "starting_structure": "a calculated one from the Materials Project"}, "ground_state": {"method": "r²SCAN", "program": "our DFT code", "energy_above_hull_meV_per_atom": 17, "band_gap_eV": 1.38, "band_gap_with_spin_orbit_eV": 1.31, "magnetic_order_without_4f_moments": "none"}, "notes_on_the_results": {"notes": ["With 2% less and more volume (steps of 0.02 in ln V), and the shape and atoms relaxed, the pressure changes by +1.11 and −1.03 GPa, which is a bulk modulus of 53.6 GPa. Each 1% of volume changes a by 0.22% and c by 0.55%.", "The r²SCAN gap changes by +30 meV when squeezed and by −31 meV when stretched, so dE/d ln V is −1.54 eV and dE/dP is 28.8 meV per GPa.", "The gap stays direct, so the least direct gap has nearly the same slope."]}, "run_times": {"this_property": ["Our DFT code, r²SCAN relaxation in a fixed cell, 7 runs (24 atoms, 96 k-points): from 22 s (1 step) to 2.6 min (5 steps) on 16 vCPUs, summing to 9.5 min.", "Our DFT code, r²SCAN single point with band energies, 3 runs (24 atoms, 36 k-points, bands at 33 k-points): 20 to 34 s each on 16 vCPUs (AMD EPYC), summing to 75 s.", "Together these used 2.9 vCPU-hours."]}}